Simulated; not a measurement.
{"formula": "C18H20N8O2Pd", "space_group": "P-1", "property": "effective masses", "method": {"name": "r²SCAN+rVV10 without spin–orbit coupling or phonons, as the bare bands' conductivity masses, averaged over each edge's carriers at 300 K", "program": "The DFT code and BoltzTraP2 26.3.1"}, "notes": ["A carrier's mass is the harmonic mean over directions.", "The distance to the next band is the least at one k-point, among the states within 0.1 eV of the edge.", "Values are capped at 50 mₑ. A heavier mass is only rough, and the interpolation's noise can make it far too light.", "Coordinates of k are in the reciprocal axes of the conventional cell.", "The remaining notes are on the crystal's structure and ground state.", "In a crystal of molecules, the gap in r²SCAN+rVV10 was typically 35 to 45% narrower than by G₀W₀ in our tests."], "values": {"electron_mass_mₑ": 5.6, "electron_masses_by_direction_mₑ": {"at 5° from a": 2.4, "at 16° from c": 9.0, "at 3° from the normal to the ac plane": "over 50"}, "electron_density_of_states_mass_mₑ": 5.1, "effective_density_of_conduction_states_at_300_K_per_cm3": 2.9e+20, "conduction_bottom_at": "Γ", "distance_to_the_next_conduction_band_eV": 1.28, "hole_mass_mₑ": 6.2, "hole_masses_by_direction_mₑ": {"along a": 2.1, "along b": "over 50", "normal to the ab plane": "over 50"}, "hole_density_of_states_mass_mₑ": 8.0, "effective_density_of_valence_states_at_300_K_per_cm3": 5.7e+20, "valence_top_at": "zone-boundary point k = (0.5, 0, 0)", "distance_to_the_next_valence_band_eV": 0.45}, "structure": {"cell": {"a": 4.487, "b": 10.448, "c": 10.755, "alpha": 68.66, "beta": 79.2, "gamma": 89.11}, "sites": [["Pd", "1a", 0, 0, 0], ["C", "2i", 0.105, 0.1807, 0.8502], ["C", "2i", 0.1507, 0.8567, 0.594], ["C", "2i", 0.1649, 0.6463, 0.5396], ["C", "2i", 0.24, 0.0534, 0.1127], ["C", "2i", 0.2633, 0.7987, 0.4846], ["C", "2i", 0.3002, 0.6443, 0.7504], ["C", "2i", 0.3228, 0.6129, 0.9879], ["C", "2i", 0.4036, 0.5692, 0.8784], ["C", "2i", 0.4195, 0.5444, 0.1088], ["O", "2i", 0.4152, 0.1819, 0.5459], ["N", "2i", 0.1676, 0.2852, 0.7591], ["N", "2i", 0.2476, 0.5776, 0.6722], ["N", "2i", 0.2623, 0.7769, 0.7167], ["N", "2i", 0.3851, 0.0815, 0.1789], ["H", "2i", 0.0807, 0.3656, 0.4521], ["H", "2i", 0.0973, 0.1475, 0.3837], ["H", "2i", 0.1665, 0.8526, 0.3947], ["H", "2i", 0.1798, 0.6989, 0.9797], ["H", "2i", 0.2358, 0.963, 0.5632], ["H", "2i", 0.2388, 0.4719, 0.7098], ["H", "2i", 0.2784, 0.5977, 0.4705], ["H", "2i", 0.3632, 0.8296, 0.7644], ["H", "2i", 0.3398, 0.2053, 0.6254], ["H", "2i", 0.3525, 0.5791, 0.1928]], "relaxed_in": "r²SCAN+rVV10", "starting_structure": "a measured one from the Crystallography Open Database"}, "ground_state": {"method": "r²SCAN+rVV10", "program": "dft", "energy_above_hull_meV_per_atom": 208, "magnetic_order": "none"}, "notes_on_the_results": {"notes": ["Electrons, whose edge lies at Γ: 2.38 mₑ at 5° from a, 8.98 at 16° from c and 120 at 3° from the normal to the ac plane, with a harmonic mean of 5.57. Their density-of-states mass, with all bands and valleys, is 5.08 mₑ. At the edge's own wavevector, the next band lies 1.40 eV higher. Among the states within 0.1 eV of the edge, that vertical distance falls to about 1.28 eV.", "Holes, whose edge lies at the zone-boundary point k = (0.5, 0, 0): 2.09 mₑ along a, 550 along b and 6600 normal to the ab plane, with a harmonic mean of 6.24. Their density-of-states mass, with all bands and valleys, is 8.03 mₑ. At the edge's own wavevector, the next band lies 0.48 eV lower. Among the states within 0.1 eV of the edge, that vertical distance falls to about 0.45 eV."], "on_the_method": {"known_error": "We have no test on crystals of molecules or on bands as narrow as its electrons' and holes', whose masses depend strongly on the functional, and whose real carriers often hop as small polarons."}}, "run_times": {"this_property": ["r²SCAN+rVV10 single point with band energies, 5 runs (49 atoms, 20 k-points): from 17 s (bands at 68 k-points) to 46 s (bands at 320 k-points) on 16 vCPUs, summing to 2.4 min.", "BoltzTraP2, band interpolation and Boltzmann transport (49 atoms, 4 bands, 323 irreducible k-points): 4 s on 4 vCPUs (AMD EPYC).", "Together these used 38 vCPU-minutes."]}}